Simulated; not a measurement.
{"subject": "a clean grain boundary", "material": "W (bcc)", "boundary": "Σ5 (790)/(11 -3 0)[001] asymmetric tilt boundary", "method": "Plane-wave PAW DFT in our DFT code, at 0 K, without vibrations or spin–orbit coupling. The cell is a periodic bicrystal of 106 atoms, with two equivalent boundaries about 15 Å apart. r²SCAN relaxed its atoms (to 0.01 eV/Å, from a shaken start in place of the program's test for saddles) and its third vector, with the other two held at r²SCAN's bulk lattice. The boundary's energy is the bicrystal's excess over the perfect crystal, on the same k-points in the plane. The work of separation is the energy to part one boundary into two faces in the same repeat, so it has no plastic work and no larger reconstruction. The faces are as the cut leaves them, and may keep part of the boundary. r²SCAN relaxed the faces on a coarser mesh, and their energy is on the bicrystal's. The values in PBEsol and RPBE are single points on r²SCAN's structures, scaled evenly to each method's own bulk volume. The bicrystal's mesh has 56 k-points, a Gaussian smearing of 0.15 eV is extrapolated to none, and the smooth cutoff's middle is 450 eV in r²SCAN, 450 eV in PBEsol and 450 eV in RPBE. The search for lower electronic states was on for these energies.", "search": "Potentials only proposed the structures. 2,331 trials, many with annealing, varied the grains' slide and the boundary's number of atoms, in repeats of up to 2 coincidence cells. Most ran on the learned potential NEP89, and the learned potential PET-MAD ranked the best. The first two searches, which were independent, ended on the same energy. r²SCAN relaxed 4 candidates, and this is the lowest that ended soundly, or the simplest within 0.003 J/m² plus 0.7% of it. The cut is the weakest that the potential found among 76 flat and wavy ones, with the two weakest compared in r²SCAN.", "lab_check": "This sort missed its lab check, of clean boundaries in metals. The median of three of our higher-energy boundaries stood for a polycrystal. The energies were measured hot, and ours are at 0 K. Works of separation are unchecked.", "our_tests": "These are of samples from all our crystals. Of 62 boundaries searched again, about three times as long and from other seeds, 4 fell by 3 to 5% in energy and no other by over 1%. In 30, grains 1.7 times as thick changed the energy by 1.3% on average (at most 6.5%), and the excess volume by 0.03 Å (10% of its mean). Relaxing 13 again, with no symmetry and the program's own tolerances and test for saddles, left 12 within 0.5%, while one grain of the other transformed. On six, VASP's r²SCAN was within 3% of our DFT code's in the work of separation, and in the energy within 4%, or 0.003 J/m² for a twin of 0.02.", "geometry": {"disorientation_deg": 36.9, "lower_grain's_directions": {"x": "[001]", "y": "[9-70]"}, "r²SCAN_lattice_constants_A": [3.169, 3.169, 3.169], "in_series": ["the misorientation of the (310) twin, on other planes through [001], at 33.7° (the plane's inclination to (310))"]}, "boundary_energy_J_m2": {"r²SCAN": 2.915, "PBEsol": 2.765, "RPBE": 2.579}, "work_of_separation_J_m2": {"r²SCAN": 5.01, "PBEsol": 5.21, "RPBE": 4.36}, "agreement": "The methods agree on the sign of the boundary's energy, and span 12% of r²SCAN's value. The methods agree on the sign of the work of separation, and span 17% of r²SCAN's value.", "r²SCAN_plain_faces": {"about": "r²SCAN relaxed the perfect crystal's slab, 14 Å thick or more and in its smallest repeat, at the flat cut on this plane that the potential found weakest. Where the grains' planes differ, it's the mean of their two slabs. The work to those faces is the work of that cleaving less the boundary's energy.", "work_of_cleaving_the_perfect_crystal_J_m2": 7.91, "work_of_separation_to_those_faces_J_m2": 5.0}, "r²SCAN_form": {"about": "A bond joins atoms within 3.83 Å. An atom is disturbed if its nearest shells, of twelve or more atoms, lie, as a root mean square, over a tenth of the shortest bond from their places in either grain. A hole's radius is the distance from its middle to the nearest nucleus. Counts are for one boundary.", "excess_volume_A3_per_A2": 0.32, "repeat_in_coincidence_cells": 1, "repeat's_area_A2": 57.3, "the_boundary's_plane_is": "no mirror or glide plane", "disturbed_atoms_per_nm2": 33.2, "net_bonds_missing_per_nm2": 14.0, "bonds_cut_in_separation_per_nm2": 50.7, "shortest_distances_A": {"bicrystal": {"W–W": 2.53}, "bulk": {"W–W": 2.74}}, "roomiest_hole's_radius_A": {"bicrystal": 2.19, "bulk": 1.77}}, "r²SCAN_sites": {"about": "The 12 most disturbed of the boundary's unlike sites, and then the bulk's.", "columns": ["element", "height_over_the_boundary_A", "in_each_repeat", "bonds", "shortest_bond_A", "mean_bond_A", "voronoi_volume_A3", "bader_charge_e"], "rows": [["W", -0.29, 1, 12, 2.53, 2.87, 16.2, -0.06], ["W", 1.11, 1, 13, 2.67, 2.99, 17.4, 0.01], ["W", 0.5, 1, 12, 2.58, 2.87, 16.0, -0.09], ["W", 0.45, 1, 13, 2.57, 3.02, 18.1, 0.05], ["W", 1.81, 1, 14, 2.56, 3.11, 18.7, 0.04], ["W", -0.12, 1, 15, 2.69, 3.1, 18.7, 0.11], ["W", -1.52, 1, 15, 2.7, 3.1, 18.6, 0.09], ["W", -1.34, 1, 12, 2.62, 2.87, 16.4, 0.08], ["W", -1.6, 1, 13, 2.58, 2.9, 16.0, -0.06], ["W", -2.06, 1, 13, 2.57, 2.95, 16.6, -0.04], ["W", -0.68, 1, 13, 2.56, 2.99, 16.8, -0.14], ["W", -0.94, 1, 13, 2.67, 2.96, 16.8, -0.05], ["W", "bulk", null, 14, 2.74, 2.93, 15.9, 0.0]]}, "r²SCAN_other_forms": [{"repeat_in_coincidence_cells": 1, "boundary_energy_J_m2": 2.928, "excess_volume_A3_per_A2": 0.34}, {"repeat_in_coincidence_cells": 1, "boundary_energy_J_m2": 2.96, "excess_volume_A3_per_A2": 0.33}], "r²SCAN_structure": {"about": "The relaxed bicrystal, in Cartesian Å. One boundary lies at z = 15.05, and the other at about -1.", "cell": [[3.169, 0.0, 0.0], [1.584, 18.066, 0.0], [-0.585, -4.984, 30.106]], "atoms": ["W 2.32 0.39 0.34", "W 4.03 13.87 0.53", "W 2.45 16.13 0.60", "W 2.32 11.66 1.06", "W 3.97 9.42 1.41", "W 2.38 7.21 1.56", "W 0.77 5.04 1.87", "W 2.36 2.82 2.19", "W 0.78 0.59 2.51", "W 3.98 16.38 2.75", "W 2.38 14.15 2.93", "W 3.96 11.96 3.25", "W 2.38 9.71 3.58", "W 0.79 7.49 3.83", "W 2.37 5.30 4.11", "W 0.78 3.08 4.41", "W 2.38 0.84 4.69", "W 2.38 16.66 4.95", "W 3.97 14.44 5.19", "W 2.38 12.23 5.48", "W 3.96 10.01 5.78", "W 2.38 7.78 6.06", "W 0.79 5.56 6.35", "W 2.37 3.35 6.63", "W 0.79 1.12 6.90", "W 2.38 -1.12 7.16", "W 2.38 14.72 7.43", "W 3.96 12.50 7.71", "W 2.38 10.29 8.00", "W 0.79 8.06 8.28", "W 2.38 5.84 8.58", "W 0.79 3.63 8.87", "W 2.37 1.40 9.11", "W 0.79 -0.84 9.37", "W 3.97 14.98 9.65", "W 2.39 12.77 9.95", "W 3.96 10.57 10.23", "W 2.38 8.36 10.48", "W 0.79 6.11 10.81", "W 2.37 3.91 11.13", "W 0.77 1.68 11.31", "W 2.39 -0.59 11.55", "W 2.39 15.24 11.87", "W 3.98 13.03 12.19", "W 2.37 10.86 12.50", "W 0.78 8.65 12.65", "W 2.44 6.41 13.00", "W 2.30 1.93 13.46", "W 0.72 4.20 13.53", "W 0.85 -0.39 13.72", "W 3.99 15.50 14.11", "W 2.48 13.29 14.37", "W 2.26 8.78 14.76", "W 3.90 11.08 14.93", "W 1.93 6.15 15.50", "W 0.57 1.46 15.55", "W 0.58 -1.52 16.17", "W 2.13 3.43 16.40", "W 3.71 8.25 16.77", "W 1.89 13.26 16.86", "W 2.13 0.32 17.37", "W 0.48 5.26 17.56", "W 2.09 10.30 17.61", "W 2.07 -2.78 18.00", "W 0.53 2.27 18.45", "W 2.09 7.20 18.65", "W 3.61 12.22 18.76", "W 0.51 -0.82 19.25", "W 2.10 4.18 19.51", "W 3.67 9.20 19.66", "W 2.06 14.19 19.94", "W 2.10 1.13 20.37", "W 0.50 6.12 20.59", "W 2.07 11.13 20.73", "W 2.09 -1.94 21.12", "W 0.51 3.06 21.47", "W 2.08 8.08 21.63", "W 3.65 13.07 21.86", "W 0.52 0.01 22.31", "W 2.09 5.00 22.54", "W 3.66 10.02 22.69", "W 0.50 -3.04 23.04", "W 2.10 1.95 23.44", "W 0.50 6.97 23.58", "W 2.07 11.96 23.80", "W 2.11 -1.11 24.23", "W 0.50 3.88 24.51", "W 2.07 8.90 24.66", "W 3.65 13.91 24.92", "W 0.55 0.86 25.41", "W 2.08 5.88 25.51", "W 3.64 10.82 25.71", "W 0.51 -2.21 26.17", "W 2.07 2.78 26.56", "W 3.69 7.82 26.61", "W 2.04 12.76 26.79", "W 2.28 -0.17 27.31", "W 0.46 4.83 27.40", "W 2.04 9.65 27.77", "W 2.00 -3.46 28.00", "W 3.59 11.62 28.62", "W 2.23 6.94 28.66", "W 0.26 2.00 29.23", "W 1.90 4.30 29.41", "W 1.69 -0.21 29.79", "W 0.18 -2.41 30.06"]}, "run_times": ["search for the boundary's low forms, on the learned potential NEP89 (in LAMMPS) and the learned potential PET-MAD, 2 runs: 434 to 1,135 s each on 16 vCPUs (AMD EPYC, Intel Xeon).", "r²SCAN relaxation of the bulk, in our DFT code (1 atoms): 18 s on 16 vCPUs (AMD EPYC).", "r²SCAN relaxation of one form of the boundary, with single points of it and of the perfect crystal, in our DFT code, 3 runs (106 to 107 atoms): 786 to 1,847 s each on 16 vCPUs (AMD EPYC, Intel Xeon).", "r²SCAN relaxation of one form of the boundary, with single points of it and of the perfect crystal, in our DFT code (212 atoms): 1,389 s on 32 vCPUs (AMD EPYC 9755).", "r²SCAN single points of the bicrystal and the perfect crystal, in our DFT code, 3 runs (54 to 107 atoms): 2,987 to 3,772 s each on 32 vCPUs (Intel Xeon).", "search for the weakest cut, on the learned potential PET-MAD (106 atoms): 94 s on 16 vCPUs (AMD EPYC).", "r²SCAN relaxation and single point of the cleaved cell, in our DFT code, 2 runs (106 atoms): 1,927 to 4,191 s each on 32 vCPUs (AMD EPYC, Intel Xeon).", "PBEsol relaxation of the bulk, in our DFT code (1 atoms): 13 s on 16 vCPUs (AMD EPYC).", "PBEsol single points of the bicrystal and the perfect crystal, in our DFT code (54 atoms): 1,566 s on 16 vCPUs (AMD EPYC).", "PBEsol single point of the cleaved cell, in our DFT code (106 atoms): 777 s on 32 vCPUs (AMD EPYC).", "RPBE relaxation of the bulk, in our DFT code (1 atoms): 14 s on 16 vCPUs (AMD EPYC).", "RPBE single points of the bicrystal and the perfect crystal, in our DFT code, in which at least one calculation stopped for want of memory: 869 s on 16 vCPUs (Intel Xeon).", "RPBE single points of the bicrystal and the perfect crystal, in our DFT code (54 atoms): 1,359 s on 32 vCPUs (Intel Xeon).", "RPBE single point of the cleaved cell, in our DFT code (106 atoms): 2,060 s on 32 vCPUs (Intel Xeon).", "search for the perfect crystal's weakest flat cut, on the learned potential PET-MAD (51 atoms): 38 s on 8 vCPUs (AMD EPYC).", "r²SCAN relaxation and single point of the cleaved cell, in our DFT code, 2 runs (51 atoms): 637 to 1,201 s each on 16 vCPUs (AMD EPYC, Intel Xeon)."]}